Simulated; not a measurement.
{"conductor": "NiSi (MnP type)", "space_group": "Pnma (62)", "shape": "a free-standing (100) film with both faces ending in Si that, as cut, lies 0.87 Å above the next layer, of Ni", "atoms_in_the_bare_cut's_repeat": "Ni10Si10", "cover_on_the_upper_face": "F", "nominal_thickness_nm_at_r²SCAN's_lattice": 1.28, "series": ["The (100) films of NiSi (MnP type) with both faces ending in Si that, as cut, lies 0.87 Å above the next layer, of Ni, with F on the upper face", "Covers on the 1.28 nm (100) film of NiSi (MnP type) with both faces ending in Si that, as cut, lies 0.87 Å above the next layer, of Ni"], "about": "The ballistic conductance counts the channels that are open along the current, with the atoms at rest. It's the most that this perfect periodic structure could pass, with ideal contacts, and isn't a resistivity: a real line conducts far less once it's longer than a mean free path, and roughness can scatter its surface's states most.", "method": "Plane-wave PAW DFT in VASP, in r²SCAN, PBEsol and RPBE, at 450 eV, with the datasets F, Si and Ni, about 13 Å of vacuum and no dipole correction. The structure is r²SCAN's, and in PBEsol and RPBE it's scaled evenly to that method's own bulk volume, without being relaxed again. The self-consistent run, which gives the work function, has a Gaussian smearing of 0.06 eV, and k-points that span 60 Å or more. In its fixed potential we took the bands and their slopes at 126 k-points in r²SCAN. Our own script then continued each level linearly across its cell of that mesh, found the chemical potential at 300 K, and averaged the number of open channels over the electrons' energies. The bulk's values are calculated likewise, along the same direction. The nominal thickness is that of a layer that holds the conductor's atoms at the bulk's mean volume for an atom. The adsorption energy is over the bare film and half of a molecule of F2, at 0 K and with no zero-point energy, so a negative one binds. 1 fΩ m² is 10⁻¹⁵ Ω m², and one quantum is 77.5 µS.", "structure_found_by": "It's a flat cut through the crystal. It keeps r²SCAN's bulk lattice along its plane, in the shortest repeat. PBEsol relaxed all its atoms, both as cut and from a shaken start with no symmetry. The shaken one ended no lower, to within 7 meV, so r²SCAN then relaxed the other. Longer repeats and other packings weren't searched, so it needn't be the lowest form, and a real film might reconstruct or break up. One F atom in each repeat was then set on the upper face at 6 places in turn, and the whole film was shaken and relaxed in PBEsol. Those ended up to 1.55 eV apart, and r²SCAN relaxed the lowest, in any symmetry that it nearly had and that cost it no energy. Other coverages, other orders and starts beneath the face weren't tried. The cover has one atom in each repeat of the bare film, or 5.4 per nm². It's perfectly ordered, so it changes the bands but scatters nothing. Its atoms lie 3.3 Å apart, in rows that are 5.6 Å apart and run at 0° to [010] and 90° to [001]. r²SCAN's relaxation has 0.1 eV of smearing, and k-points that span 40 Å or more. With those it also tried a start with parallel moments and one with mixed signs. No moment of 0.1 μB stayed that lowers the cell by 3 meV, so the final runs start with no spin.", "tests": "Our sums gave free electrons' exact conductance within 1% in one, two and three dimensions, but they can miscount at a node or a small gap, usually upwards, unless the mesh there is very fine. Several metals' bulk conductances are within about 1% of those that a second code, our DFT code, gave by another method, and CoSi's and CuAl2's within 3%. A finer mesh moved most tested bulks' by at most about 1%. In seven films, of Cu, Ru, Mo, NiAl, MoP, CoSi and NbAs, a cutoff of 600 eV, 5 Å more vacuum, denser k-points or a finer mesh for the bands moved r²SCAN's conductance by at most 1.1%, its excess energy by 0.4% and its work function by 0.03 eV (0.7%). ", "lab_check": "The conductance hasn't been checked against measurements. The work functions missed our check, on 24 clean faces of ten elements, in films of 1.5 nm or more, against Derry, Kern and Worth's recommended values (as arXiv:1902.07811 quotes them). On average r²SCAN's were 0.28 eV (5.9%) off, PBEsol's 0.20 eV (4.2%) and RPBE's 0.41 eV (8.7%), mostly too low, where our mark was 5%. Their changes between faces were 38 to 43% off, against a mark of 35%, though about 89% had the right sign.", "results": {"r²SCAN": {"ballistic_conductance_along": {"[010]": {"in_quanta_of_2e2_over_h_per_nm_of_width": 8.92, "per_area_of_the_cross_section_per_fOhm_m2": 0.54, "the_bulk's_per_fOhm_m2": 0.566, "over_the_bulk's": 0.954, "over_the_bare_film's": 1.05, "quanta_with_the_chemical_potential_shifted_by_eV": {"-0.2": 9.15, "-0.1": 9.33, "+0.1": 8.14, "+0.2": 8.58}, "conductivity_over_the_bulk's_if_all_states_had_one_lifetime": 0.573}, "[001]": {"in_quanta_of_2e2_over_h_per_nm_of_width": 5.31, "per_area_of_the_cross_section_per_fOhm_m2": 0.322, "the_bulk's_per_fOhm_m2": 0.502, "over_the_bulk's": 0.64, "over_the_bare_film's": 0.843, "quanta_with_the_chemical_potential_shifted_by_eV": {"-0.2": 4.48, "-0.1": 4.91, "+0.1": 5.62, "+0.2": 6.72}, "conductivity_over_the_bulk's_if_all_states_had_one_lifetime": 0.269}}, "density_of_states_at_the_chemical_potential_per_eV_and_atom_of_the_conductor": 0.469, "the_bulk's_density_of_states": 0.248, "mean_of_the_two_faces'_work_functions_eV": 5.44, "adsorption_energy_eV_per_atom": -4.39}, "PBEsol": {"lengths_scaled_by": 0.9976, "ballistic_conductance_along": {"[010]": {"in_quanta_of_2e2_over_h_per_nm_of_width": 9.12, "per_area_of_the_cross_section_per_fOhm_m2": 0.554, "the_bulk's_per_fOhm_m2": 0.577, "over_the_bulk's": 0.959, "over_the_bare_film's": 1.04, "quanta_with_the_chemical_potential_shifted_by_eV": {"-0.2": 9.41, "-0.1": 9.37, "+0.1": 8.31, "+0.2": 8.63}, "conductivity_over_the_bulk's_if_all_states_had_one_lifetime": 0.58}, "[001]": {"in_quanta_of_2e2_over_h_per_nm_of_width": 5.3, "per_area_of_the_cross_section_per_fOhm_m2": 0.322, "the_bulk's_per_fOhm_m2": 0.511, "over_the_bulk's": 0.63, "over_the_bare_film's": 0.833, "quanta_with_the_chemical_potential_shifted_by_eV": {"-0.2": 4.82, "-0.1": 4.97, "+0.1": 5.87, "+0.2": 6.74}, "conductivity_over_the_bulk's_if_all_states_had_one_lifetime": 0.262}}, "density_of_states_at_the_chemical_potential_per_eV_and_atom_of_the_conductor": 0.483, "the_bulk's_density_of_states": 0.258, "mean_of_the_two_faces'_work_functions_eV": 5.38, "adsorption_energy_eV_per_atom": -4.19}, "RPBE": {"lengths_scaled_by": 1.0158, "ballistic_conductance_along": {"[010]": {"in_quanta_of_2e2_over_h_per_nm_of_width": 8.71, "per_area_of_the_cross_section_per_fOhm_m2": 0.519, "the_bulk's_per_fOhm_m2": 0.563, "over_the_bulk's": 0.922, "over_the_bare_film's": 1.01, "quanta_with_the_chemical_potential_shifted_by_eV": {"-0.2": 9.23, "-0.1": 9.19, "+0.1": 7.99, "+0.2": 8.32}, "conductivity_over_the_bulk's_if_all_states_had_one_lifetime": 0.553}, "[001]": {"in_quanta_of_2e2_over_h_per_nm_of_width": 5.21, "per_area_of_the_cross_section_per_fOhm_m2": 0.311, "the_bulk's_per_fOhm_m2": 0.49, "over_the_bulk's": 0.635, "over_the_bare_film's": 0.85, "quanta_with_the_chemical_potential_shifted_by_eV": {"-0.2": 4.83, "-0.1": 5.11, "+0.1": 6.0, "+0.2": 6.52}, "conductivity_over_the_bulk's_if_all_states_had_one_lifetime": 0.276}}, "density_of_states_at_the_chemical_potential_per_eV_and_atom_of_the_conductor": 0.495, "the_bulk's_density_of_states": 0.276, "mean_of_the_two_faces'_work_functions_eV": 5.25, "adsorption_energy_eV_per_atom": -3.99}}, "agreement_on_the_conductance_per_area": {"[010]": {"range_across_methods_as_percent_of_their_mean": 6, "it_is": "below the bulk's in every method"}, "[001]": {"range_across_methods_as_percent_of_their_mean": 3, "it_is": "below the bulk's in every method"}}, "inside_the_film": {"about": "In r²SCAN. The shares of the conductance along [010] weigh each state by its projections on the atoms' spheres, which favour d orbitals.", "layers": 20, "spacings_of_the_top_layers_in_the_bulk_and_here_A": [[0.876, 0.868], [0.08, 0.123], [0.876, 0.64]], "the_cover": {"atoms_per_nm2": 5.4, "height_over_the_conductor's_highest_atom_A": 1.54, "bonds_within_1.25_times_its_shortest_A": {"Si": [1.6]}, "percent_of_the_conductance": 0.5}, "percent_of_the_conductance_by_layer_from_the_top": [["Si", 1.8], ["Ni", 12.7], ["Ni", 7.2], ["Si", 1.8], ["Si", 2.1], ["Ni", 7.2], ["Ni", 6.5], ["Si", 1.4], ["Si", 1.5], ["Ni", 6.1], ["Ni", 6.5], ["Si", 1.5], ["Si", 1.3], ["Ni", 7.0], ["Ni", 6.6], ["Si", 2.1], ["Si", 1.7], ["Ni", 9.0], ["Ni", 12.5], ["Si", 3.0]]}, "structure_in_r²SCAN": {"repeat_A": [[3.3378, 0.0, 0.0], [0.0, 5.5713, 0.0]], "currents'_directions": {"[010]": [1.0, 0.0, 0.0], "[001]": [0.0, 1.0, 0.0]}, "atoms_A": [["Si", 2.499, 4.991, 7.587], ["Ni", 2.499, 1.587, 8.395], ["Ni", 0.83, 3.718, 8.467], ["Si", 0.83, 0.399, 9.241], ["Si", 2.499, 3.136, 10.027], ["Ni", 2.499, 0.947, 10.94], ["Ni", 0.83, 4.443, 10.987], ["Si", 0.83, 2.237, 11.86], ["Si", 2.499, 5.007, 12.607], ["Ni", 2.499, 1.638, 13.489], ["Ni", 0.83, 3.727, 13.569], ["Si", 0.83, 0.352, 14.43], ["Si", 2.499, 3.147, 15.176], ["Ni", 2.499, 0.915, 16.054], ["Ni", 0.83, 4.419, 16.118], ["Si", 0.83, 2.237, 16.952], ["Si", 2.499, 5.0, 17.874], ["Ni", 2.499, 1.684, 18.514], ["Ni", 0.83, 3.739, 18.636], ["Si", 0.83, 0.57, 19.505], ["F", 0.83, 5.705, 21.048]]}, "run_times": ["r²SCAN relaxation of a bulk crystal, in VASP, 2 runs (8 atoms): 88 to 351 s each on 16 vCPUs (AMD EPYC).", "r²SCAN bands of a bulk crystal, in VASP (8 atoms): 718 s on 32 vCPUs (AMD EPYC).", "PBEsol relaxation of a bulk crystal, in VASP, which ended unfinished (8 atoms): 273 s on 16 vCPUs (AMD EPYC).", "PBEsol relaxation of a bulk crystal, in VASP (8 atoms): 122 s on 16 vCPUs (AMD EPYC).", "PBEsol bands of a bulk crystal, in VASP (8 atoms): 364 s on 32 vCPUs (AMD EPYC).", "RPBE relaxation of a bulk crystal, in VASP, which ended unfinished (8 atoms): 314 s on 16 vCPUs (AMD EPYC).", "RPBE relaxation of a bulk crystal, in VASP (8 atoms): 87 s on 16 vCPUs (AMD EPYC).", "RPBE bands of a bulk crystal, in VASP (8 atoms): 421 s on 32 vCPUs (AMD EPYC).", "PBEsol relaxation of a film, in VASP, 9 runs (20 to 21 atoms): 166 to 4,227 s each on 16 vCPUs (AMD EPYC, Intel Xeon).", "r²SCAN relaxation of a film, in VASP, 2 runs (20 to 21 atoms): 1,278 to 1,436 s each on 16 vCPUs (Intel Xeon).", "r²SCAN single point of a film, in VASP, 5 runs (20 to 21 atoms): 683 to 1,224 s each on 16 vCPUs (AMD EPYC, Intel Xeon).", "r²SCAN bands of a film, in VASP, 2 runs (20 to 21 atoms): 2,119 to 3,522 s each on 16 vCPUs (AMD EPYC).", "r²SCAN single point of a bulk crystal, in VASP (8 atoms): 217 s on 16 vCPUs (Intel Xeon).", "PBEsol bands of a film, in VASP, 2 runs (20 to 21 atoms): 1,221 to 1,222 s each on 16 vCPUs (AMD EPYC, Intel Xeon).", "PBEsol single point of a bulk crystal, in VASP (8 atoms): 86 s on 16 vCPUs (Intel Xeon).", "RPBE bands of a film, in VASP, 2 runs (20 to 21 atoms): 861 to 1,847 s each on 16 vCPUs (AMD EPYC).", "RPBE single point of a bulk crystal, in VASP (8 atoms): 93 s on 16 vCPUs (Intel Xeon).", "PBEsol relaxation of a film, in VASP, which ended unfinished, 2 runs (21 atoms): 3,511 to 4,630 s each on 16 vCPUs (AMD EPYC).", "r²SCAN relaxation of a molecule, in VASP, 2 runs (2 atoms): 22 to 31 s each on 16 vCPUs (AMD EPYC).", "r²SCAN single point of a molecule, in VASP (2 atoms): 42 s on 16 vCPUs (AMD EPYC).", "PBEsol single point of a film, in VASP (20 atoms): 367 s on 16 vCPUs (Intel Xeon).", "PBEsol relaxation of a molecule, in VASP, 2 runs (2 atoms): 6 to 47 s each on 16 vCPUs (AMD EPYC).", "PBEsol single point of a molecule, in VASP (2 atoms): 12 s on 16 vCPUs (AMD EPYC).", "RPBE single point of a film, in VASP (20 atoms): 527 s on 16 vCPUs (AMD EPYC).", "RPBE relaxation of a molecule, in VASP, 2 runs (2 atoms): 8 to 17 s each on 16 vCPUs (AMD EPYC).", "RPBE single point of a molecule, in VASP (2 atoms): 12 s on 16 vCPUs (AMD EPYC)."]}